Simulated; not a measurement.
{"material": "amorphous Al₀.₆La₀.₄O₁.₅ on Ge", "family": "amorphous insulators on silicon, germanium and other cubic channels", "design": {"channel": "Ge", "host": "Al", "guest": "La", "share": 0.4, "nitrogen": 0}, "what": "one cell of amorphous Al₀.₆La₀.₄O₁.₅", "formula": "Al25La17O63", "method": "Quenched from the melt with the learned potential PET-MAD, which also gave the vibrations, and relaxed with its cell in r²SCAN (our DFT code). The gap with vibrations is from one snapshot, so its difference from the gap at rest is noisy. A gap is at Γ. It passes over one filled level for every 20 anions, and up to as many empty ones that are spread over fewer than ten atoms. The optical permittivity is from r²SCAN in VASP.", "check_against_measurements": {"summary": "This method failed its check, against internal photoemission from one group on 12 channels and photoemission from seven groups on silicon. Between channels, a change in the insulator's conduction edge over the channel's valence edge was 0.68 eV off (root mean square), where 0.5 was allowed and predicting no change gives 0.70. A change of insulator was 0.69 eV off for electrons, against 0.64, and 0.87 for holes, against 0.92. Without silica, both were about twice as far off as predicting no change. Against internal photoemission, the conduction edges of insulators other than silica lay 0.5 eV too low on silicon, on average, and 0.5 eV too high on germanium. Barriers for holes were 0.7 eV too high on average, and Al₂O₃'s and HfO₂'s on silicon 0.9 to 2.3 eV too high. Nine of the alloy channels weren't compared, SiGe among them. The channel's gap, which the barrier for electrons subtracts, is unchecked, as are the density, the permittivity and the bonds.", "properties": {}}, "caveats": ["By our own rule, a cell is partly crystallised if its cations' strongest Bragg peak is over half a perfect crystal's. Glassy ones have 0.15 to 0.4 of it, and some lie between.", "The hybrid's gaps of these glasses can miss those of real films by about 2 eV either way. Silica's is 9.9 eV against a measured 8.9 (Afanas'ev and Stesmans, 2000)."], "quench_ps": 14.7, "partly_crystallised": false, "density_g_cm3": 4.576, "optical_permittivity_zz": 3.335, "gap_ev": {"r2scan": 4.563, "hse06": 5.62, "dielectric_dependent_pbe0": 6.826, "dielectric_dependent_pbe0_with_vibrations": 6.528}, "cations": {"Al": {"anions_around": 4.16, "median_bond_angstrom": 1.765}, "La": {"anions_around": 7.353, "median_bond_angstrom": 2.544}}, "largest_force_left_ev_angstrom": 0.052, "structure_from_learned_potential": {"lattice_angstrom": [[11.368, 0.0, 0.0], [0.0, 11.368, 0.0], [0.0, 0.0, 11.368]], "sites_fractional": [["Al", 0.941, 0.3542, 0.8997], ["O", 0.3513, 0.5739, 0.0696], ["Al", 0.4053, 0.468, 0.475], ["La", 0.5009, 0.0236, 0.4181], ["Al", 0.9329, 0.7016, 0.6915], ["La", 0.9185, 0.5624, 0.4116], ["O", 0.3281, 0.6662, 0.3694], ["Al", 0.5857, 0.9894, 0.9234], ["La", 0.5333, 0.5275, 0.6978], ["O", 0.7804, 0.1663, 0.508], ["La", 0.2133, 0.5314, 0.2556], ["O", 0.9022, 0.7536, 0.8315], ["O", 0.5952, 0.8725, 0.8241], ["O", 0.7526, 0.4659, 0.3241], ["O", 0.2892, 0.7897, 0.9328], ["O", 0.1059, 0.887, 0.5748], ["O", 0.3628, 0.1184, 0.5569], ["Al", 0.3574, 0.8074, 0.321], ["O", 0.546, 0.5381, 0.4884], ["O", 0.2016, 0.4276, 0.9406], ["La", 0.6212, 0.2698, 0.8793], ["Al", 0.2659, 0.0151, 0.2001], ["O", 0.0094, 0.5915, 0.2171], ["Al", 0.0688, 0.1226, 0.7918], ["Al", 0.1246, 0.2991, 0.0299], ["O", 0.0312, 0.1862, 0.0985], ["La", 0.8838, 0.783, 0.2149], ["O", 0.2045, 0.0538, 0.8148], ["O", 0.1054, 0.4671, 0.4167], ["O", 0.3327, 0.3157, 0.7545], ["O", 0.653, 0.4901, 0.9423], ["O", 0.6307, 0.8949, 0.5656], ["La", 0.8261, 0.0422, 0.6727], ["O", 0.5753, 0.2195, 0.3336], ["Al", 0.3419, 0.2601, 0.6094], ["O", 0.6988, 0.0883, 0.8391], ["La", 0.0682, 0.8515, 0.9148], ["Al", 0.24, 0.5804, 0.9633], ["Al", 0.5021, 0.5245, 0.0104], ["O", 0.9408, 0.4559, 0.7883], ["O", 0.5609, 0.491, 0.1539], ["O", 0.4911, 0.8903, 0.0462], ["Al", 0.8805, 0.1352, 0.393], ["Al", 0.3089, 0.0869, 0.9234], ["O", 0.8192, 0.1706, 0.2548], ["Al", 0.3436, 0.8626, 0.0537], ["O", 0.0768, 0.6528, 0.6632], ["O", 0.7024, 0.3962, 0.6808], ["Al", 0.3223, 0.3378, 0.9029], ["O", 0.6314, 0.2285, 0.0989], ["O", 0.1829, 0.3241, 0.1856], ["O", 0.9325, 0.3871, 0.5548], ["O", 0.4637, 0.0913, 0.9048], ["La", 0.5866, 0.63, 0.3055], ["Al", 0.3827, 0.7182, 0.8361], ["O", 0.0156, 0.2286, 0.3796], ["O", 0.644, 0.0025, 0.2568], ["O", 0.2706, 0.2229, 0.9905], ["La", 0.1706, 0.0635, 0.5049], ["La", 0.4278, 0.2881, 0.1867], ["La", 0.6684, 0.3392, 0.4686], ["O", 0.0595, 0.2574, 0.8726], ["O", 0.1546, 0.0736, 0.2837], ["O", 0.2792, 0.8531, 0.1968], ["Al", 0.0627, 0.3361, 0.4842], ["Al", 0.602, 0.8877, 0.159], ["O", 0.4527, 0.3797, 0.965], ["O", 0.8701, 0.8253, 0.601], ["O", 0.9338, 0.9958, 0.4287], ["O", 0.3743, 0.4218, 0.3333], ["O", 0.3176, 0.5325, 0.5851], ["Al", 0.8471, 0.4524, 0.6684], ["O", 0.4119, 0.7749, 0.6945], ["Al", 0.7301, 0.7615, 0.551], ["Al", 0.9921, 0.5672, 0.0657], ["O", 0.1899, 0.2921, 0.5641], ["Al", 0.0904, 0.206, 0.2387], ["O", 0.4615, 0.3435, 0.5567], ["Al", 0.6687, 0.1504, 0.2288], ["O", 0.9595, 0.0252, 0.8499], ["O", 0.2634, 0.9978, 0.0427], ["O", 0.8424, 0.5991, 0.6162], ["La", 0.1573, 0.4664, 0.7107], ["O", 0.2886, 0.5955, 0.8149], ["O", 0.6432, 0.6968, 0.6681], ["La", 0.7544, 0.4207, 0.116], ["O", 0.3221, 0.9022, 0.437], ["O", 0.0137, 0.1286, 0.648], ["O", 0.5043, 0.8287, 0.2862], ["O", 0.9618, 0.8968, 0.0738], ["La", 0.859, 0.082, 0.0221], ["O", 0.5044, 0.6444, 0.8961], ["O", 0.7498, 0.7161, 0.4066], ["Al", 0.5583, 0.8274, 0.6861], ["O", 0.8144, 0.285, 0.9442], ["O", 0.0013, 0.7538, 0.3905], ["Al", 0.979, 0.8642, 0.4909], ["O", 0.8485, 0.6158, 0.0544], ["O", 0.6842, 0.7526, 0.1529], ["O", 0.1052, 0.645, 0.9976], ["La", 0.7146, 0.7149, 0.9341], ["O", 0.3901, 0.0915, 0.2451], ["O", 0.9938, 0.415, 0.034], ["La", 0.2449, 0.7342, 0.5593], ["O", 0.6959, 0.9532, 0.0333]]}, "structure_after_r2scan": {"lattice_angstrom": [[11.064, 0.15, 0.037], [0.15, 11.745, 0.071], [0.037, 0.071, 11.296]], "sites_fractional": [["Al", 0.9431, 0.3554, 0.908], ["O", 0.3396, 0.5692, 0.058], ["Al", 0.4133, 0.467, 0.4721], ["La", 0.5029, 0.0259, 0.4194], ["Al", 0.908, 0.6847, 0.6963], ["La", 0.9205, 0.5674, 0.4212], ["O", 0.329, 0.6728, 0.3612], ["Al", 0.6027, 0.0029, 0.9066], ["La", 0.5713, 0.5388, 0.6967], ["O", 0.7813, 0.1559, 0.5081], ["La", 0.2173, 0.5379, 0.2516], ["O", 0.8879, 0.7454, 0.8347], ["O", 0.6009, 0.8822, 0.8193], ["O", 0.7567, 0.4664, 0.3221], ["O", 0.279, 0.7988, 0.9334], ["O", 0.1021, 0.8874, 0.6046], ["O", 0.3696, 0.1209, 0.5608], ["Al", 0.3591, 0.8131, 0.3242], ["O", 0.5572, 0.5305, 0.4808], ["O", 0.1995, 0.4262, 0.9237], ["La", 0.6158, 0.2754, 0.8713], ["Al", 0.2656, 0.0141, 0.1988], ["O", 0.99, 0.6079, 0.2181], ["Al", 0.0717, 0.1249, 0.7954], ["Al", 0.1243, 0.2916, 0.0367], ["O", 0.032, 0.1843, 0.1068], ["La", 0.9034, 0.8125, 0.2409], ["O", 0.2185, 0.0704, 0.8024], ["O", 0.1016, 0.4567, 0.4026], ["O", 0.3575, 0.313, 0.7579], ["O", 0.6233, 0.4737, 0.8954], ["O", 0.625, 0.9148, 0.5656], ["La", 0.8295, 0.0385, 0.6729], ["O", 0.5768, 0.2157, 0.3364], ["Al", 0.3498, 0.26, 0.611], ["O", 0.7112, 0.0943, 0.8336], ["La", 0.0571, 0.8395, 0.9068], ["Al", 0.225, 0.5732, 0.9534], ["Al", 0.4928, 0.5263, 0.9938], ["O", 0.9497, 0.4453, 0.7885], ["O", 0.5829, 0.543, 0.1213], ["O", 0.4983, 0.8479, 0.059], ["Al", 0.8863, 0.1222, 0.3964], ["Al", 0.3146, 0.0902, 0.9208], ["O", 0.8275, 0.157, 0.2559], ["Al", 0.345, 0.8607, 0.0532], ["O", 0.0516, 0.6377, 0.6427], ["O", 0.7079, 0.3701, 0.6805], ["Al", 0.3254, 0.3352, 0.9048], ["O", 0.632, 0.2295, 0.1038], ["O", 0.1875, 0.315, 0.1909], ["O", 0.9342, 0.3881, 0.5518], ["O", 0.4723, 0.0928, 0.9044], ["La", 0.594, 0.635, 0.3028], ["Al", 0.3673, 0.7241, 0.8316], ["O", 0.0176, 0.2193, 0.389], ["O", 0.6498, 0.0037, 0.2593], ["O", 0.2722, 0.222, 0.9909], ["La", 0.1771, 0.0568, 0.523], ["La", 0.4192, 0.2771, 0.1901], ["La", 0.6741, 0.3341, 0.4666], ["O", 0.0555, 0.2491, 0.8848], ["O", 0.1538, 0.0688, 0.2899], ["O", 0.2787, 0.8592, 0.199], ["Al", 0.0648, 0.3321, 0.4805], ["Al", 0.607, 0.8921, 0.1646], ["O", 0.4462, 0.3759, 0.9888], ["O", 0.8629, 0.813, 0.6032], ["O", 0.935, 0.9802, 0.4321], ["O", 0.3848, 0.4342, 0.3232], ["O", 0.3157, 0.5346, 0.575], ["Al", 0.8489, 0.4357, 0.6736], ["O", 0.3964, 0.7943, 0.6965], ["Al", 0.7179, 0.7866, 0.5395], ["Al", 0.9767, 0.5652, 0.0693], ["O", 0.1942, 0.2951, 0.5673], ["Al", 0.0928, 0.2014, 0.2465], ["O", 0.4637, 0.3394, 0.5445], ["Al", 0.6718, 0.1476, 0.2305], ["O", 0.9682, 0.0228, 0.8514], ["O", 0.2761, 0.0008, 0.041], ["O", 0.8124, 0.5789, 0.6387], ["La", 0.1579, 0.4674, 0.7014], ["O", 0.2633, 0.6149, 0.8062], ["O", 0.6279, 0.7176, 0.646], ["La", 0.7491, 0.4164, 0.1171], ["O", 0.318, 0.9006, 0.4436], ["O", 0.0142, 0.1331, 0.6508], ["O", 0.5128, 0.8334, 0.2988], ["O", 0.9629, 0.8987, 0.0726], ["La", 0.8649, 0.0867, 0.0222], ["O", 0.4951, 0.6494, 0.8847], ["O", 0.7576, 0.7259, 0.4059], ["Al", 0.5458, 0.8419, 0.6852], ["O", 0.8118, 0.2905, 0.9488], ["O", 0.0301, 0.7518, 0.4101], ["Al", 0.9854, 0.8561, 0.5091], ["O", 0.8274, 0.5818, 0.0305], ["O", 0.7129, 0.7717, 0.1645], ["O", 0.0914, 0.6391, 0.999], ["La", 0.6967, 0.727, 0.9599], ["O", 0.3912, 0.0878, 0.2431], ["O", 0.9985, 0.4127, 0.0443], ["La", 0.2378, 0.7291, 0.5564], ["O", 0.6878, 0.9645, 0.0332]]}, "run_times": ["r²SCAN and HSE06 on the channel's crystal in our DFT code (8 atoms): 44 s on 16 vCPUs (Intel Xeon).", "melt, quench and vibrations of the glass with PET-MAD, 6 runs (105 atoms): 1,071 to 1,302 s each on 4 vCPUs (Intel Xeon).", "r²SCAN relaxation of the glass in our DFT code, 6 runs (105 atoms): 210 to 512 s each on 16 vCPUs (AMD EPYC, Intel Xeon).", "levels of the glass in our DFT code, once with HSE06 and twice with dielectric-dependent PBE0, 6 runs (105 atoms): 208 to 375 s each on 16 vCPUs (AMD EPYC).", "melt and quench of the insulator on the channel with PET-MAD, 10 runs (234 atoms): 540 to 1,169 s each on 16 vCPUs (AMD EPYC, Intel Xeon).", "r²SCAN relaxation of the stack in our DFT code, 10 runs (234 atoms): 263 to 617 s each on 16 vCPUs (AMD EPYC, Intel Xeon)."]}